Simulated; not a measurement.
{"formula": "Mn2Pd9Au", "space_group": "P4/mmm", "property": "orbital make-up of the electronic states", "method": {"name": "r²SCAN, with Löwdin's projections of the states", "program": "our DFT code", "known_error": "In our tests on 61 crystals, our DFT code and VASP agreed within 0.05 eV on a centre and 1 point on a share nine times in ten, but another choice of orbitals often changes a share by 10 to 60% of itself, and typically moves a centre by 0.1 eV, or by 0.3 for an early metal's d and 0.7 for a metal's p."}, "notes": ["Our DFT code projects the states on free atoms' orbitals, made orthogonal by Löwdin's method, and our own script averages over energy, so counts and shares are approximate.", "A shell's centre is the mean energy of the middle 80% of its filled states, over all its element's atoms, and its marks are the means around their 10% and 90% points. Its count includes its share of the bonds, so a formally empty shell has one too.", "Energies are from the Fermi level, and states are counted down to −12 eV. A shell may have gaps between its marks, so its centre is a mean and needn't be a level. Weight in a distant band can pull a mark far out, and the centre too.", "Densities of states are of both spins, and are converged to about 5%, except beside narrow peaks and in dips. Those at the Fermi level are averaged over about 0.1 eV, so beside a steep edge they take in its tail.", "The rest of the states lies in shells that aren't named, such as most elements' outer s, or in no orbital, as between the atoms. Most metals' empty p shells aren't projected on, so their neighbours' counts and shares take in part of that weight.", "These states are calculated without spin–orbit coupling, which would split Au 5d.", "The remaining notes are on the crystal's structure and ground state.", "r²SCAN can give a metal moments that are too large, or that the real one lacks, and can choose the wrong order."], "values": {"filled_shells": {"Mn 3d": {"electrons_per_atom": 5.4, "centre_eV": -2.86, "lower_mark_eV": -4.6, "upper_mark_eV": -1.0}, "Pd 4d": {"electrons_per_atom": 9.3, "centre_eV": -2.55, "lower_mark_eV": -4.7, "upper_mark_eV": -0.7}, "Au 5d": {"electrons_per_atom": 9.7, "centre_eV": -4.13, "lower_mark_eV": -5.4, "upper_mark_eV": -1.4}}, "states_at_the_fermi_level_per_eV_per_atom": 0.83, "mean_states_per_eV_per_atom_in_ranges_from_the_fermi_level": {"−1.5 to 0 eV": 1.59, "−0.3 to 0 eV": 1.0, "0 to 0.3 eV": 0.63, "0 to 1.5 eV": 0.35}, "shares_at_the_fermi_level_percent": {"Pd 4d": 83, "Mn 3d": 3, "Au 5d": 1, "the rest": 13}, "states_at_the_fermi_level_per_eV_per_atom_of_its_element": {"Mn 3d": 0.15, "Pd 4d": 0.92, "Au 5d": 0.14}}, "structure": {"cell": {"a": 3.918, "c": 11.801}, "sites": [["Mn", "2g", 0, 0, 0.335], ["Pd", "1c", 0.5, 0.5, 0], ["Pd", "2e", 0, 0.5, 0.5], ["Pd", "2h", 0.5, 0.5, 0.3363], ["Pd", "4i", 0, 0.5, 0.1722], ["Au", "1a", 0, 0, 0]], "relaxed_in": "r²SCAN", "starting_structure": "a calculated one from the Alexandria database"}, "ground_state": {"method": "r²SCAN", "program": "our DFT code", "energy_above_hull_meV_per_atom": 5, "magnetic_order": "antiferromagnetic"}, "notes_on_the_results": {"notes": ["Within 1.5 eV of the Fermi level the density of states, per eV and atom and averaged over about 0.1 eV, is highest (2.09) at −0.80 eV. Within 1.5 eV of the Fermi level it is lowest (0.19) at the upper end of that range."]}, "run_times": {"this_property": ["Our DFT code, r²SCAN single point with density of states (24 atoms, 243 k-points, 867-point k-mesh for the density of states, spin-polarised): 71 s on 16 vCPUs (AMD EPYC)."]}}